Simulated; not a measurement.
{"formula": "GaAs", "space_group": "F-43m", "property": "point defect", "of": {"defect": "interstitial Ta"}, "method": {"name": "r²SCAN supercell at one k-point, searched from several starting structures in PBEsol, corrected for its size, and set against HSE06's band edges, with the energies of the states that are stable or nearly so from a larger supercell of 128 atoms", "program": "VASP 6.6.1, with our DFT code for the band edges and the permittivity, and pydefect 0.10.1 for the correction", "known_error": "Twenty-nine levels of Ti to Cu, nearly all in tetrahedral semiconductors, were 0.2 eV from measured ones on average, but both in gaps of over 3.5 eV were 0.8 too high; formation energies were 0.5 eV off for Schottky and Frenkel pairs, nearly all in halides, and a like calculation of neutral oxygen vacancies was 0.8 eV off; those tests had no larger supercell and no 4d or 5d guest."}, "notes": ["Spin–orbit coupling is left out, though it is strong in the 5d shell of Ta, so any level or spin that involves that shell is less sure."], "caution": "Some of these results are doubtful; see the notes after them.", "structure": {"cell": {"a": 5.666}, "sites": [["Ga", "4a", 0, 0, 0], ["As", "4c", 0.25, 0.25, 0.25]], "relaxed_in": "r²SCAN", "starting_structure": "a measured one from the Crystallography Open Database"}, "values": {"host_band_gap_eV": 1.35, "stable_charges": [2, 1, 0], "transition_levels": [{"charges": "+2/+1", "above_valence_band_eV": 0.8, "below_conduction_band_eV": 0.55}, {"charges": "+1/0", "above_valence_band_eV": 1.18, "below_conduction_band_eV": 0.18}], "formation_energy_with_fermi_level_at_valence_band_top_eV": {"+4": 3.61, "+3": 3.29, "+2": 3.1, "+1": 3.9, "0": 5.07, "-1": 6.8}, "formation_energy_with_fermi_level_in_mid_gap_eV": 4.45, "growth_for_these_energies": {"favours_the_defect": "most", "chemical_potentials_from_elements_at_0_K_eV": {"Ta": -0.51}, "in_equilibrium_with": ["solid TaAs from the Materials Project", "solid Ta₃Ga₂ from the Materials Project"]}, "unpaired_electrons": {"+2": 3, "+1": null, "0": 1}, "capture_of_a_carrier": {"charge_before": 1, "captures": "hole", "zero_phonon_line_eV": 0.8, "relaxation_energy_eV": 0.22, "mean_phonon_energy_meV": 22, "huang_rhys_factor": 10.3, "classical_barrier_to_nonradiative_capture_eV": 0.37, "emission_peak_if_radiative_eV": 0.58, "emission_width_at_300_K_eV": 0.26}}, "ground_state": {"method": "r²SCAN", "program": "our DFT code", "energy_above_hull_meV_per_atom": 0, "magnetic_order": "none"}, "notes_on_the_results": {"notes": ["Charges from +5 to −1 were calculated, in a supercell of 54 atoms whose images lie 12.0 Å apart. There, at one mean-value k-point, away from Γ, VASP relaxed 26 defect structures with PBEsol, and then, with r²SCAN, the best at each charge that the defect held. A relaxation stops, often at its first step in the second functional, once it is predicted to gain under 4 meV more in the first or 8 meV in the second, and that gain is counted. One that runs out of steps may have up to 50 meV left. The size correction (after Kumagai and Oba) uses a static permittivity of 13.6.", "Aligned by the mean electrostatic potential, HSE06's valence-band top lies 0.16 eV below r²SCAN's, and its conduction-band bottom 0.25 eV above r²SCAN's, whose gap is 0.94 eV with the supercell's settings. Unless it is said below, a deep level stays put while those edges move, so its depth changes by that edge's shift.", "With r²SCAN, VASP also relaxed the states that are stable or nearly so in a larger supercell, of 128 atoms whose images lie 16.0 Å apart, and corrected them likewise. That changed their energies by −0.04 eV at +3, −0.07 eV at +2, −0.06 eV at +1 and −0.04 eV at 0. The results include those changes, while the structures, the relaxation that follows a capture and any other state's energy are the first cell's. Counting from the valence-band top, the first cell alone gave (+2/+1) at 0.79 eV; (+1/0) at 1.16 eV.", "No negative state was found to be stable in the gap (though the crossing (0/−1) lies only 0.37 eV inside the conduction band).", "At a charge of +2, with three unpaired electrons and 74% of the atoms' spin on one Ta, it has 4 Ga at 2.65 Å and 6 As at 2.86 Å. At a charge of +1, with two unpaired electrons and 73% of the atoms' spin on one Ta, it has 4 Ga at 2.56 to 2.68 Å and 6 As at 2.84 to 2.95 Å. At a charge of 0, with one unpaired electron and 71% of the atoms' spin on one Ta, it has 4 Ga at 2.50 to 2.71 Å and 6 As at 2.83 to 2.92 Å.", "From its element at 0 K, whatever else that would form, it costs 0.51 eV less.", "At a charge of +1 the defect can capture a hole from the valence-band top, which frees 0.80 eV. The atoms then move, by 2.4 amu^½ Å in mass-weighted distance, and give 0.22 eV to phonons, so the emission peaks at 0.58 eV. Of that relaxation, 0.06 eV is the correction for the cell's size, mostly for the ions' polarisation beyond it. The motion and its forces are only those within the cell. By the forces that set off that motion, the phonons' mean energy is 22 meV, and so the Huang–Rhys factor is 10. That makes the band 0.16 eV wide at half its height in the cold, and 0.26 eV at 300 K. The two states' parabolas cross 0.37 eV up, which is the classical barrier to capture without light. Any error in HSE06's gap passes into these energies. Stiff modes rule the phonons' mean energy, so the Huang–Rhys factor is a lower bound. This isn't the light of a transition within Ta's own d or f shells, which wasn't calculated. In our tests in GaN, this method's emission peaks were 0.15 to 0.9 eV too low.", "Where Ta has a partly filled d or f shell, its levels are less sure, since r²SCAN misplaces such a shell. The spin isn't settled, since in the first supercell, with no unpaired electrons the charge of +1 lies only about 0.14 eV higher than with two.", "With the Fermi level at the valence-band top, the formation energy is 4.53 eV at a charge of +5. By these runs that charge is never stable, and in a larger cell the defect may not keep it.", "The size correction reaches 2.5 eV in the first supercell, so the energy at a charge of +4 and +3 is less sure. Each charge's spin was chosen at a k-point that splits degenerate levels, and in PBEsol unless another came close there, so a higher one may be the true one. Only its likeliest places were calculated, so a lower one may have been missed. Only the nearest neighbours are listed, so longer bonds may be left out.", "The functionals r²SCAN, HSE06 and DD-RSH-CAM agree that this defect can turn positive (a donor level), and that it is stable at a charge of +2, +1 and 0. A level counts here however deep it is, and needn't dope the crystal. Of the levels that can be compared, (+2/+1) differs most: r²SCAN, HSE06 and DD-RSH-CAM put it 59%, 71% and 67% of the way up their gaps, and differ by 12% of the gap. These results aren't independent: each hybrid starts from r²SCAN's structures and spins and tries no other charge, and r²SCAN takes HSE06's band edges.", "Across a series of dopants between the atoms in this crystal, r²SCAN, HSE06 and DD-RSH-CAM mostly agree on the trend of the levels that all three give as values. Among 16 dopants, 66 pairs of those levels have the same charges and lie at least 5% of the gap apart in some functional, and all three put 65 of these pairs in the same order. That leaves out any level that one of them doesn't settle, on which they may agree less. On whether a dopant can turn positive, negative, both or neither anywhere in the gap, they agree for 18 of the 18 whose stable charges all three give.", "The remaining notes are on the crystal's structure and ground state.", "At its size, the gap in r²SCAN is typically 20 to 40% too narrow, by our tests, and can be under half the real one."]}, "run_times": {"this_property": ["Our DFT code, r²SCAN single point (2 atoms, 6×6×6 k-mesh): 3 s on 4 vCPUs (AMD EPYC).", "Our DFT code, HSE06 single point with band energies (2 atoms, 7×7×7 k-mesh, bands at 1 k-point): 8 s on 16 vCPUs (AMD EPYC).", "Our DFT code, r²SCAN single point with band energies (2 atoms, 7×7×7 k-mesh, bands at 4 k-points): 4 s on 4 vCPUs (AMD EPYC).", "Our DFT code, r²SCAN DFPT Γ-point phonons, permittivity and Born charges with their ground state (2 atoms, 8×8×8 k-mesh, further k-points of its own for the field's response): 16 s on 4 vCPUs (Intel Xeon).", "pydefect, finite-size charge corrections, 36 runs: 1 to 3 s each on 4 vCPUs (AMD EPYC), summing to 75 s.", "Its runs, timed or not, include those on the perfect crystal, and any on an element, but not those behind its hull of competing phases."]}}